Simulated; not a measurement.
{"formula": "Ir2CuSi", "space_group": "Fm-3m", "property": "orbital make-up of the electronic states", "method": {"name": "r²SCAN, with Löwdin's projections of the states", "program": "our DFT code", "known_error": "In our tests on 61 crystals, our DFT code and VASP agreed within 0.05 eV on a centre and 1 point on a share nine times in ten, but another choice of orbitals often changes a share by 10 to 60% of itself, and typically moves a centre by 0.1 eV, or by 0.3 for an early metal's d and 0.7 for a metal's p."}, "notes": ["Our DFT code projects the states on free atoms' orbitals, made orthogonal by Löwdin's method, and our own script averages over energy, so counts and shares are approximate.", "A shell's centre is the mean energy of the middle 80% of its filled states, over all its element's atoms, and its marks are the means around their 10% and 90% points. Its count includes its share of the bonds, so a formally empty shell has one too.", "Energies are from the Fermi level, and states are counted down to −12 eV, or −17 for Si 3p. A shell may have gaps between its marks, so its centre is a mean and needn't be a level. Weight in a distant band can pull a mark far out, and the centre too.", "Densities of states are of both spins, and are converged to about 5%, except beside narrow peaks and in dips. Those at the Fermi level are averaged over about 0.1 eV, so beside a steep edge they take in its tail.", "The rest of the states lies in shells that aren't named, such as most elements' outer s, or in no orbital, as between the atoms. Most metals' empty p shells aren't projected on, so their neighbours' counts and shares take in part of that weight.", "These states are calculated without spin–orbit coupling, which would split Ir 5d."], "structure": {"cell": {"a": 5.88}, "sites": [["Ir", "8c", 0.25, 0.25, 0.25], ["Cu", "4a", 0, 0, 0], ["Si", "4b", 0.5, 0.5, 0.5]], "relaxed_in": "r²SCAN", "starting_structure": "a calculated one from the Alexandria database"}, "values": {"filled_shells": {"Ir 5d": {"electrons_per_atom": 8.2, "centre_eV": -3.54, "lower_mark_eV": -6.6, "upper_mark_eV": -0.8}, "Cu 3d": {"electrons_per_atom": 9.7, "centre_eV": -2.84, "lower_mark_eV": -5.0, "upper_mark_eV": -1.0}, "Si 3p": {"electrons_per_atom": 2.8, "centre_eV": -5.63, "lower_mark_eV": -8.1, "upper_mark_eV": -2.2}}, "states_at_the_fermi_level_per_eV_per_atom": 0.28, "mean_states_per_eV_per_atom_in_ranges_from_the_fermi_level": {"−1.5 to 0 eV": 0.83, "−0.3 to 0 eV": 0.37, "0 to 0.3 eV": 0.24, "0 to 1.5 eV": 0.35}, "shares_at_the_fermi_level_percent": {"Ir 5d": 64, "Cu 3d": 16, "Si 3p": 8, "the rest": 13}, "states_at_the_fermi_level_per_eV_per_atom_of_its_element": {"Ir 5d": 0.36, "Cu 3d": 0.18, "Si 3p": 0.085}}, "ground_state": {"method": "r²SCAN", "program": "our DFT code", "energy_above_hull_meV_per_atom": 67, "magnetic_order": "none"}, "notes_on_the_results": {"notes": ["Within 1.5 eV of the Fermi level the density of states, per eV and atom and averaged over about 0.1 eV, is highest (1.15) at −0.50 eV. It stays above half of that from −1.43 to −0.28 eV. Within 1.5 eV of the Fermi level it is lowest (0.16) at +0.80 eV."]}, "run_times": {"this_property": ["Our DFT code, r²SCAN single point with density of states (4 atoms, 11×11×11 k-mesh, 19×19×19 k-mesh for the density of states): 10 s on 4 vCPUs (AMD EPYC)."]}}